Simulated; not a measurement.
{"formula": "Ti3Ni4", "space_group": "R-3", "property": "surface energy and work function", "of": {"face": "(1 1 -2 0)", "termination": "half a plane of Ni, with Ti at 0.75 Å beneath it as cut"}, "method": {"name": "r²SCAN on a slab", "program": "dft", "known_error": "In our r²SCAN tests, work functions were 0.2 eV too low on average and up to 0.7 (37 faces of 16 crystals), and five elements' mean surface energies within 21% of measurement; compounds' are untested."}, "notes": ["The slab has no spin, so any moment that Ni would take up at the face is left out.", "The surface stress is rough: in our test on one face of a metal, it went from 0.8 to 1.9 N/m with the mesh and the thickness.", "The cut leaves half of one plane on each side, and a face that ends in a whole plane can have very different values.", "The slab is bare and stoichiometric. A learned potential (PET-OMat) chose its cut and starting positions, from which r²SCAN relaxed it. A reconstruction may have been missed, and no other thickness was tried."], "structure": {"cell": {"a": 11.158, "c": 5.004}, "sites": [["Ti", "18f", 0.0427, 0.2193, 0.2181], ["Ni", "3a", 0, 0, 0], ["Ni", "3b", 0, 0, 0.5], ["Ni", "18f", 0.0524, 0.2649, 0.7072]], "relaxed_in": "r²SCAN", "starting_structure": "a calculated one from the Materials Project", "slab": {"atoms": 56, "thickness_A": 11.2, "surface_cell": {"a": 5.0, "b": 12.99, "gamma": 97.4}}}, "values": {"surface_energy_J_per_m2": 2.13, "work_function_eV": 4.15, "tensile_surface_stress_averaged_over_directions_N_per_m": 1.7, "outer_atoms_move_out_from_slab_middle_A": {"Ni": {"least": -0.38, "greatest": -0.2}}}, "ground_state": {"method": "r²SCAN", "program": "dft", "energy_above_hull_meV_per_atom": 16, "magnetic_order": "none"}, "notes_on_the_results": {"notes": ["The cut breaks 37.2 Ti–Ni (2.50 to 2.73 Å), 12.4 Ni–Ni (2.56 to 2.90 Å) and 9.3 Ti–Ti (2.90 to 3.13 Å) bonds per nm², for the two new faces together.", "Another cut of this face gives 2.15 J/m², as the mean of its two sides."]}, "run_times": {"this_property": ["The learned potential PET-OMat, first guess at the structure, which DFT may not use (14 atoms): 8 s on 4 vCPUs (Intel Xeon).", "The learned potential PET-OMat, screening and relaxations of candidate slabs, 4 runs: from 83 s (at most 112 atoms, 1 face) to 4.6 min (at most 112 atoms, 13 faces) on 16 vCPUs, summing to 11 min.", "r²SCAN relaxation in a fixed cell, 6 runs (cell with vacuum): from 54 s (28 atoms, 48 k-points, 4 steps) to 3.0 min (70 atoms, 24 k-points, 7 steps) on 16 vCPUs (AMD EPYC), summing to 14 min.", "r²SCAN single point, 11 runs: from 43 s (14 atoms, 1,215 k-points) to 3.8 min (14 atoms, 1,364 k-points) on 16 vCPUs, summing to 24 min.", "Together these used 13 vCPU-hours.", "These runs were for 6 cuts of its faces together."]}}